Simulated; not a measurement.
{"material": "amorphous Al₈₈Ti₁₂ oxide", "nominal_atomic_percent": {"Al": 34.38, "O": 60.94, "Ti": 4.69}, "how_its_cells_were_made": "The learned potential PET-MAD-S 1.6 cooled 6 melts of about 99 atoms (starting temperature 3000 to 3300 K) at 66 to 73 K/ps, with its pressure corrected to DFT's, to 45% of their starting temperature, and then to 300 K in a few ps. VASP, in r²SCAN+rVV10 without spin, then relaxed each glass's atoms and volume at 0 K. Springs kept the hot anions from pairing. So fast a quench leaves more disorder than a real glass has, and the composition may really crystallise or unmix.", "cell": "Number 2 of 6. One cell's values scatter about the glass's.", "atoms_in_the_cell": {"Al": 34, "O": 59, "Ti": 4}, "structure": {"method": "A learned potential's quench, last relaxed in r²SCAN+rVV10 by our DFT code.", "cubic_cell_side_angstrom": 10.098, "positions_angstrom": {"Al": [[3.94, 3.09, 0.26], [1.35, 5.25, 0.48], [6.88, 9.4, 4.42], [1.96, 7.71, 2.65], [8.92, 3.76, 9.81], [3.03, 2.0, 6.73], [7.54, 7.3, 6.07], [6.43, 2.48, 0.73], [6.22, 2.3, 3.95], [2.32, 0.21, 1.19], [0.08, 8.38, 7.9], [0.4, 3.91, 7.14], [3.64, 7.41, 0.05], [5.34, 9.81, 6.98], [2.15, 5.92, 7.92], [4.56, 4.24, 7.51], [9.79, 8.44, 4.8], [1.68, 2.73, 9.23], [7.62, 5.28, 7.89], [6.51, 8.0, 9.18], [7.4, 7.82, 2.26], [3.15, 0.72, 3.97], [8.74, 4.34, 4.88], [9.03, 1.15, 9.07], [1.55, 2.95, 2.52], [6.35, 5.43, 3.7], [2.66, 9.03, 7.45], [4.22, 0.25, 9.46], [4.44, 8.76, 2.45], [3.78, 4.19, 4.51], [6.17, 5.58, 0.63], [1.55, 5.7, 4.7], [4.37, 6.86, 5.87], [9.57, 5.56, 2.5]], "O": [[5.71, 9.47, 8.71], [2.34, 1.37, 2.52], [7.11, 7.01, 7.84], [2.21, 1.28, 5.33], [5.04, 1.71, 0.05], [9.2, 8.08, 6.44], [3.59, 7.35, 1.83], [6.28, 4.08, 7.63], [3.94, 3.38, 6.09], [3.53, 3.39, 8.67], [9.83, 3.04, 5.68], [7.96, 4.87, 3.34], [1.25, 8.9, 1.42], [5.37, 4.01, 0.8], [3.21, 8.8, 9.15], [5.3, 6.86, 9.84], [2.29, 3.6, 0.91], [8.87, 3.95, 7.98], [9.92, 0.14, 4.59], [1.29, 6.14, 2.04], [1.04, 9.87, 7.15], [6.56, 8.92, 6.04], [7.28, 3.18, 5.21], [8.84, 1.29, 7.3], [2.54, 1.25, 9.87], [6.1, 1.36, 6.85], [8.22, 5.57, 6.14], [9.42, 9.57, 9.16], [7.07, 2.23, 2.32], [7.73, 2.27, 9.69], [1.11, 4.51, 8.8], [9.98, 2.5, 2.77], [9.82, 4.59, 1.0], [6.09, 8.89, 2.94], [0.03, 5.16, 4.12], [1.45, 2.42, 7.44], [9.05, 7.18, 2.02], [7.5, 8.24, 0.49], [8.89, 10.0, 1.8], [3.12, 9.11, 3.55], [7.57, 5.09, 9.78], [1.1, 7.52, 4.26], [4.78, 1.28, 4.15], [1.4, 5.17, 6.42], [10.0, 7.24, 9.39], [3.37, 5.96, 4.71], [5.31, 3.99, 3.73], [2.6, 6.14, 9.67], [4.05, 9.8, 1.12], [5.97, 6.49, 5.13], [2.26, 3.9, 3.78], [3.94, 5.87, 7.32], [6.3, 6.38, 2.2], [3.75, 0.6, 7.55], [4.05, 8.52, 6.4], [7.45, 0.9, 4.29], [1.65, 7.55, 7.47], [8.11, 8.08, 4.17], [0.05, 2.31, 9.74]], "Ti": [[0.32, 1.17, 6.04], [9.55, 8.36, 0.6], [8.75, 1.21, 2.92], [7.35, 2.53, 6.92]]}}, "density": {"method": "The volume that VASP's r²SCAN+rVV10 gave after the learned potential's quench.", "known_error": "It was 4% from the measured density (root mean square) in 45 oxide glasses and dense films.", "g_per_cm3": 3.31}, "thermal_conductivity": {"method": "Calculated by the harmonic theory of Allen and Feldman, in r²SCAN+rVV10 without spin, by our plane-wave PAW DFT code. That relaxed the cell's atoms again at its volume, to 0.003 eV/Å, and found its force constants by perturbation theory, at 500 eV and Γ. They were interpolated to 4×4×4 wavevectors, with the long-ranged forces of the Born charges. A mode's diffusivity sums its couplings to the others by the heat flux, and we gave that sum's delta function a Gaussian's standard deviation of 1.6 meV, which is four spacings of the lower half of the modes. The modes have Bose–Einstein statistics, and the structure is frozen at every temperature. Anharmonicity, the long free paths of sound waves, any electrons' heat and a film's interfaces are left out.", "known_error": "It usually reads low, and it failed its check on films. For about 55 bulk oxide glasses at room temperature, it gave a median 0.8 of the measured value, and 0.65 to 1.1 for eight in ten. About a quarter of those were measured as diffusivities, which we multiplied by our own heat capacities. For 19 oxide and nitride films the median was 0.8 too, but that range was 0.5 to 1.6, and it predicted the changes between one laboratory's films no better than assuming none. In–Zn and In–Ga–Zn oxides read 0.45 to 0.75, and no oxide of Hf or Zr could be checked. Other temperatures are nearly unchecked, and the cold values can be much lower still, as Si₃N₄'s was at 100 K.", "at_300_k_w_per_m_k": 1.53, "along_x_y_and_z_at_300_k_w_per_m_k": [1.6, 1.49, 1.5], "by_temperature_w_per_m_k": {"100 K": 0.57, "150 K": 0.916, "200 K": 1.18, "250 K": 1.38, "300 K": 1.53, "400 K": 1.72, "500 K": 1.83, "600 K": 1.9}}, "dielectric_response": {"method": "Perturbation theory in r²SCAN+rVV10 by our DFT code, on a shifted 2×2×2 mesh, with the ions' part from the harmonic modes at Γ. One soft mode can dominate that part in a cell.", "known_error": "These weren't themselves checked against measurements. In 356 oxide cells both constants were a median 2% above those of a method in VASP, whose static constant erred by about 25% against measured oxides. That one was 1.6 to 1.8 times too high for five of nine films with much La or Zr, and only 0.4 to 0.6 of the four highest measured constants, those of Nb₂O₅, SrTa₂O₆, LaLuO₃ and a bismuth borate.", "electronic_dielectric_constant": 3.11, "static_dielectric_constant": 10.2, "mean_born_charges_e": {"Al": 2.84, "O": -1.92, "Ti": 4.19}}, "run_times": ["r²SCAN+rVV10 relaxation, perturbation theory with a field and Allen–Feldman sums in our DFT code (97 atoms): 324 s on 16 vCPUs (AMD EPYC)."]}